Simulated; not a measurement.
{"series": "Capture at the levels of Cr_Si in β-Si₃N₄", "what_changes": "the charge", "about": "These values are gathered from the members' own records, and the series may have further members that aren't given here. A pair of members is compared in the methods that have both. The methods disagree on it if two put it in opposite orders, each by more than any stated margin, and it's otherwise too close to tell if one is within that margin. Signs are counted likewise. A percentage is null where the mean size is within the margin. Agreement between methods doesn't show that they're right.", "quantities": [{"quantity": "the level above the valence band, in eV", "methods_and_checks": ["DFT, in supercells of 120 to 224 sites, with the screened hybrid HSE06, r²SCAN with 1/ε∞ of exact exchange (DD-r²SCAN), the middle-range hybrid HISS and plain r²SCAN. Each has its own band edges and its own curves, along the line between the two charges' minima. A small v is a vacancy. HSE06's levels passed their lab check, missing 55 measured ones, mostly in Si, Ge and GaN, by 0.13 eV on average (10% of the gap), while HISS's and r²SCAN's failed it. HSE06's differences within a host missed by 0.14 eV, nearly their own mean size, its only three in oxides were about 0.4 eV too shallow, and no gate oxide or silicon nitride was checked."], "members": [{"member": "(+1/0)", "HSE06": 0.51, "DD-r²SCAN": 0.71, "HISS": 0.51, "r²SCAN": 0.36}, {"member": "(0/-1)", "HSE06": 2.55, "DD-r²SCAN": 2.84, "HISS": 2.67, "r²SCAN": 2.28}, {"member": "(-1/-2)", "HSE06": 4.15, "DD-r²SCAN": 4.65, "HISS": 4.49, "r²SCAN": 3.76}], "agreement": {"margin": 0.03, "all methods": {"on_each_member's_sign": {"agree": 3, "disagree": 0}, "on_each_pair's_order": {"agree": 3, "disagree": 0}}, "DD-r²SCAN against HSE06": {"on_each_member's_sign": {"agree": 3, "disagree": 0}, "on_each_pair's_order": {"agree": 3, "disagree": 0}, "mean_difference": 0.33, "mean_absolute_difference_as_percent_of_the_mean_size": 13.7, "mean_absolute_difference_in_changes_between_members_as_percent_of_their_mean_size": 8.2}, "HISS against HSE06": {"on_each_member's_sign": {"agree": 3, "disagree": 0}, "on_each_pair's_order": {"agree": 3, "disagree": 0}, "mean_difference": 0.153, "mean_absolute_difference_as_percent_of_the_mean_size": 6.4, "mean_absolute_difference_in_changes_between_members_as_percent_of_their_mean_size": 9.3}, "r²SCAN against HSE06": {"on_each_member's_sign": {"agree": 3, "disagree": 0}, "on_each_pair's_order": {"agree": 3, "disagree": 0}, "mean_difference": -0.27, "mean_absolute_difference_as_percent_of_the_mean_size": 11.2, "mean_absolute_difference_in_changes_between_members_as_percent_of_their_mean_size": 6.6}}}, {"quantity": "the mean of the two charges' relaxation energies, in eV", "methods_and_checks": ["DFT, in supercells of 120 to 224 sites, with the screened hybrid HSE06, r²SCAN with 1/ε∞ of exact exchange (DD-r²SCAN), the middle-range hybrid HISS and plain r²SCAN. Each has its own band edges and its own curves, along the line between the two charges' minima. A small v is a vacancy. These missed their lab check: 20 in HSE06, mostly in GaN, were too large by 0.17 eV on average (53% of their mean), as an offset and not a factor, though changes within a host were good to 28%."], "members": [{"member": "(+1/0)", "note": "r²SCAN's rests on an extended curve.", "HSE06": 0.67, "DD-r²SCAN": 0.67, "HISS": 0.74, "r²SCAN": 0.58}, {"member": "(0/-1)", "HSE06": 0.87, "DD-r²SCAN": 0.94, "HISS": 0.97, "r²SCAN": 0.8}, {"member": "(-1/-2)", "HSE06": 0.76, "DD-r²SCAN": 0.81, "r²SCAN": 0.69}]}, {"quantity": "the classical barrier to capturing an electron, in eV, where the level is in the gap and the curves give one under 2.5", "methods_and_checks": ["DFT, in supercells of 120 to 224 sites, with the screened hybrid HSE06, r²SCAN with 1/ε∞ of exact exchange (DD-r²SCAN), the middle-range hybrid HISS and plain r²SCAN. Each has its own band edges and its own curves, along the line between the two charges' minima. A small v is a vacancy. These missed their lab check: half of 16 in HSE06 were 0.12 to 2.3 eV where the measured activation energy is under 0.09, so a high one doesn't show that the real capture is slow."], "members": [{"member": "(+1/0)", "note": "HSE06's is over 2.5."}, {"member": "(0/-1)", "note": "HSE06's, HISS's and r²SCAN's rest on an extended curve."}, {"member": "(-1/-2)"}]}, {"quantity": "the classical barrier to capturing a hole, in eV, where the level is in the gap and the curves give one under 2.5", "methods_and_checks": ["DFT, in supercells of 120 to 224 sites, with the screened hybrid HSE06, r²SCAN with 1/ε∞ of exact exchange (DD-r²SCAN), the middle-range hybrid HISS and plain r²SCAN. Each has its own band edges and its own curves, along the line between the two charges' minima. A small v is a vacancy. These missed their lab check: half of 16 in HSE06 were 0.12 to 2.3 eV where the measured activation energy is under 0.09, so a high one doesn't show that the real capture is slow."], "members": [{"member": "(+1/0)", "note": "DD-r²SCAN's and r²SCAN's rest on an extended curve.", "HSE06": 0.01, "DD-r²SCAN": 0.0, "HISS": 0.02, "r²SCAN": 0.02}, {"member": "(0/-1)", "note": "HSE06's and DD-r²SCAN's rest on an extended curve."}, {"member": "(-1/-2)", "note": "HSE06's is over 2.5."}]}]}